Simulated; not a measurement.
{"formula": "Na2Np2O7", "space_group": "C2/m", "property": "orbital make-up of the electronic states", "method": {"name": "r²SCAN+U (U = 1 eV on Np), with Löwdin's projections of the states", "program": "dft", "known_error": "We haven't tested it with a U on an f shell, and without a U another choice of orbitals often changes a share by 10 to 60% of itself, and typically moves a centre by 0.1 eV, or by 0.3 for an early metal's d and 0.7 for a metal's p."}, "notes": ["The DFT code projects the states on free atoms' orbitals, made orthogonal by Löwdin's method, and our own script averages over energy, so counts and shares are approximate.", "A shell's centre is the mean energy of the middle 80% of its filled states, over all its element's atoms, and its marks are the means around their 10% and 90% points. Its count includes its share of the bonds, so a formally empty shell has one too.", "What a shell has below the lowest energy that is counted, as in the 2s bands of N, O and F, is left out, so its count can be short.", "Energies are from the valence-band top, and states are counted down to −12 eV. A shell may have gaps between its marks, so its centre is a mean and needn't be a level. Weight in a distant band can pull a mark far out, and the centre too.", "The U lowers the filled states of the shell that it acts on and raises the empty ones, so these figures depend on its size.", "In reality the 5f states of Np are much changed by spin–orbit coupling and by correlation, which are left out, so their figures are only a rough guide.", "The shares of the highest filled and the lowest empty state are means over any states that are degenerate with them. Those within 0.3 eV can differ, since a flatter band nearby can outweigh that state.", "The rest of the states lies in shells that aren't named, such as most elements' outer s, or in no orbital, as between the atoms. Most metals' empty p shells aren't projected on, so their neighbours' counts and shares take in part of that weight.", "The d shell of Np is wide enough to take in part of the neighbours' states, so its weight in the filled states can be too high.", "The remaining notes are on the crystal's structure and ground state.", "The ground state's moments on neptunium are the spins alone, without the orbital moments that spin–orbit coupling brings. The real moments on neptunium, and their order, may be quite different, or they may vanish.", "With spin–orbit coupling a gap in r²SCAN+U is usually too narrow, so it needn't be nearer the real one than the gap without.", "r²SCAN+U can choose the wrong magnetic order, or give one to a crystal that really has none."], "caution": "The crystal's structure or ground state is in some doubt; see the notes after the results.", "structure": {"cell": {"a": 12.628, "b": 7.764, "c": 6.874, "beta": 111.75}, "sites": [["Na", "2a", 0, 0, 0], ["Na", "2b", 0, 0.5, 0], ["Na", "4h", 0, 0.2483, 0.5], ["Np", "4e", 0.25, 0.25, 0], ["Np", "4i", 0.2588, 0, 0.5398], ["O", "4i", 0.1048, 0, 0.4483], ["O", "4i", 0.2891, 0, 0.9053], ["O", "4i", 0.4144, 0, 0.6318], ["O", "8j", 0.0949, 0.2106, 0.8891], ["O", "8j", 0.2433, 0.2971, 0.6809]], "relaxed_in": "r²SCAN+U (U = 1 eV on Np)", "starting_structure": "a guess, made by putting other elements into another crystal's structure, and relaxing or resizing it with learned potentials"}, "values": {"filled_shells": {"Np 6d": {"electrons_per_atom": 1.7, "centre_eV": -3.52, "lower_mark_eV": -4.4, "upper_mark_eV": -2.3}, "Np 5f": {"electrons_per_atom": 3.6, "centre_eV": -1.6, "lower_mark_eV": -3.2, "upper_mark_eV": -0.1}, "O 2p": {"electrons_per_atom": 4.5, "centre_eV": -2.5, "lower_mark_eV": -4.0, "upper_mark_eV": -0.8}}, "shares_within_0.3_eV_of_the_valence_band_top_percent": {"Np 5f": 63, "O 2p": 33, "the rest": 4}, "shares_within_0.3_eV_of_the_conduction_band_bottom_percent": {"Np 5f": 89, "O 2p": 7, "Np 6d": 1, "the rest": 2}, "shares_of_the_highest_filled_state_percent": {"Np 5f": 65, "O 2p": 31, "the rest": 4}, "shares_of_the_lowest_empty_state_percent": {"Np 5f": 93, "O 2p": 5, "Np 6d": 1, "the rest": 1}}, "ground_state": {"method": "r²SCAN+U", "program": "dft", "energy_above_hull_meV_per_atom": 0, "magnetic_order": "ferrimagnetic"}, "notes_on_the_results": {"notes": ["The remaining notes are on the crystal's structure and ground state.", "Its opposed Np moments are equal, as in an antiferromagnet, and it counts as ferrimagnetic only because no symmetry relates their sites.", "The electrons with a U may settle in several states, and this is the lowest that a search found in this cell."]}, "run_times": {"this_property": ["r²SCAN+U single point with density of states (22 atoms, 4×4×4 k-mesh, 9×9×9 k-mesh for the density of states, spin-polarised): 2.9 min on 16 vCPUs (Intel Xeon)."]}}